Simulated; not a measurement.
{"formula": "CaAuGe2", "space_group": "Cmcm", "property": "Mössbauer parameters", "of": {"nucleus": "197Au"}, "method": {"name": "r²SCAN", "program": "dft", "known_error": "Those of linear gold(I) were 11 to 38% too small, and those of square-planar gold(III) up to 1.9 mm/s off, most of all where the measured one is near zero."}, "notes": ["Spin–orbit coupling is left out, which can move the gradients at and beside Au. In our tests it moved some heavy elements' by next to nothing, and Bi's in Bi₂Se₃ by over half.", "The line was fitted to shifts from −1.47 to +2.45 mm/s, so one outside that range may be further off."], "values": {"sites": {"Au": {"isomer_shift_mm_per_s": null, "quadrupole_splitting_mm_per_s": -1.42, "Vzz_1e21_V_per_m2": -13.3, "asymmetry": 0.04, "Vzz_axis": "along b (towards a neighbouring Ge)"}}}, "structure": {"cell": {"a": 4.402, "b": 18.97, "c": 4.099}, "sites": [["Ca", "4c", 0, 0.1013, 0.25], ["Au", "4c", 0, 0.3342, 0.25], ["Ge", "4c", 0, 0.4644, 0.25], ["Ge", "4c", 0, 0.7542, 0.25]], "relaxed_in": "r²SCAN", "starting_structure": "a calculated one from the Alexandria database"}, "ground_state": {"method": "r²SCAN", "program": "dft", "energy_above_hull_meV_per_atom": 104, "magnetic_order": "none"}, "notes_on_the_results": {"notes": ["The parameters are for atoms at rest. Velocities are for the γ ray of 77.3 keV. The splitting has the sign of eQVzz, for the ground level's tabulated quadrupole moment Q of +547 mb (Stone, IAEA, INDC(NDS)-0833, 2021).", "At Au the isomer shift comes out as +3.18 mm/s.", "By Löwdin's projections in the DFT code, Au's d orbitals hold 9.57 electrons, and dxy + dx²−y² − (dxz + dyz)/2 − dz² is +0.03, with z along the axis of Vzz. These counts move charge from anions to cations, so they compare only between sites with like neighbours, and to about 0.03 electron. A positive imbalance makes Vzz more positive, but uneven p orbitals, which aren't counted, often outweigh it.", "The isomer shift is against a source in Pt, from the density at the nucleus by a straight line that is fitted to the measured shifts of 12 sites. It misses those by nearly a fifth of their range, so the shift isn't given as a value."]}, "run_times": {"this_property": ["r²SCAN single point with electric field gradients (8 atoms, 2,520 k-points): 2.7 min on 4 vCPUs (Intel Xeon).", "r²SCAN single point with electric field gradients on a coarser k-mesh as a check (8 atoms, 1,152 k-points): 51 s on 4 vCPUs (Intel Xeon).", "r²SCAN single point (8 atoms, 512 k-points): 31 s on 4 vCPUs (AMD EPYC).", "Together these used 16 vCPU-minutes."]}}